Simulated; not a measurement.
{"formula": "Rb2Cd3ScF12", "space_group": "R-3m", "property": "relaxed structure and formation energy", "method": {"name": "r²SCAN", "program": "dft", "known_error": "On oxides and halides in our tests, it missed measured formation enthalpies by 0.07 eV per atom and volumes by 1% on average. Its competing phases and elements may have used any of our builds. Put on one zero, their energies agreed within 0.13 meV per atom in nine of ten, but about one magnetic run in fifty ended in another state."}, "notes": ["A learned potential took the relaxation's first steps, and DFT finished it. No distortion of lower symmetry was looked for, except any that an order of spins or orbitals brings, so the crystal may be unstable against one.", "The hull is built from a list of measured and predicted phases of these elements, in the same method. Most of those were relaxed by a learned potential and then loosely by DFT, which in a few left the potential's cell as it was.", "In our tests the cohesive energies of 22 transition metals missed by 0.4 eV per atom on average, and a compound carries its elements' errors in proportion.", "A label such as F1 counts that element's sites, in the structure's order.", "The formation energy is relative to bcc Rb, hcp Cd, hcp Sc (ferromagnetic in r²SCAN, unlike the real metal; the moments lower that metal by about 40 meV per Sc atom) and F₂ molecules.", "Our list of phases has no other structure of this formula, so none was compared.", "r²SCAN can give a metal moments that are too large, or that the real one lacks, and can choose the wrong order."], "caution": "Some of these results are doubtful; see the notes after them.", "values": {"formation_energy_eV_per_atom": -2.816, "energy_above_hull_meV_per_atom": 78, "cohesive_energy_eV_per_atom": 3.89, "band_gap_eV": 0.0, "states_at_fermi_level_per_eV_per_atom": 0.13, "unenhanced_sommerfeld_coefficient_mJ_per_K2_per_mol_of_atoms": 0.31, "density_g_per_cm3": 3.84, "volume_Å3_per_atom": 18.75, "magnetic_order": "ferromagnetic", "kind_of_order_is_decided_in_this_method": false, "net_moment_μB_per_formula_unit": 0.96, "dimensions_of_bonding": 3, "is_polar": false, "nearest_neighbours_Å": {"Sc–F": 2.01, "Cd–F": 2.15, "Rb–F": 3.04}, "neighbours": {"Rb": "6 F (3 at 3.04 and 3 at 3.57 Å) [3 more F at 3.78 Å]", "Cd": "6 F (4 at 2.15 and 2 at 2.21 Å) [CdF₆ octahedron, angles 82 to 98°]", "Sc": "6 F at 2.01 Å [ScF₆ octahedron]", "F1": "1 Sc at 2.01 Å, 1 Cd at 2.21 Å (Sc–F–Cd 139°) and 1 Rb at 3.57 Å", "F2": "2 Cd at 2.15 Å (128° apart) and 1 Rb at 3.04 Å"}, "shortest_distances_of_other_pairs_Å": {"Cd–Cd": 3.87, "Cd–Sc": 3.95}, "lowest_mixture_of_other_formulas": [{"formula": "CdF2", "space_group": "Fm-3m", "share_of_atoms": 0.5, "formation_energy_eV_per_atom": -2.495, "structure_is_from": "the Materials Project"}, {"formula": "Rb2ScF5", "space_group": "C2/m", "share_of_atoms": 0.444, "formation_energy_eV_per_atom": -3.697, "structure_is_by_analogy": true}, {"formula": "F2", "space_group": "C2/c", "share_of_atoms": 0.056, "formation_energy_eV_per_atom": -0.048, "structure_is_from": "the Materials Project"}], "energy_above_that_mixture_meV_per_atom": 78}, "structure": {"cell": {"a": 7.73, "c": 19.563}, "sites": [["Rb", "6c", 0, 0, 0.3891], ["Cd", "9d", 0.5, 0, 0.5], ["Sc", "3a", 0, 0, 0], ["F", "18h", 0.1245, 0.8755, 0.9426], ["F", "18h", 0.1397, 0.8603, 0.1963]], "relaxed_in": "r²SCAN", "before_relaxation": {"source": "a calculated one from the Alexandria database", "space_group": "R-3m", "cell": {"a": 7.851, "c": 19.79}, "sites": [["Rb", "6c", 0, 0, 0.383], ["Cd", "9d", 0.5, 0, 0.5], ["Sc", "3a", 0, 0, 0], ["F", "18h", 0.1242, 0.8758, 0.9431], ["F", "18h", 0.1391, 0.8609, 0.1978]]}}, "notes_on_the_results": {"notes": ["The states at the Fermi level are averaged over about 0.1 eV. Its bands overlap so little that this average may be what gives it most of them, so they and the Sommerfeld coefficient are only rough.", "Through its 6 F, Cd shares corners with 4 Cd (Cd–F–Cd 128°) and 2 Sc. Through its 6 F, Sc shares corners with 6 Cd. That count leaves out Rb.", "The magnetic order is undecided, since a rougher run with opposed spins, which are slight within the atomic spheres, ended near or below parallel spins and wasn't followed up.", "Any gap is under 0.05 eV, as the valence and conduction bands touch or nearly do. The crystal's carriers and moments are those of holes in its anions' p bands. A functional without exact exchange spreads such holes too far, and so can a hybrid on the same symmetric structure. A real crystal would probably trap them, on single anions or in bonds between two, and not be a magnetic metal."]}, "run_times": {"relaxation_and_ground_state": ["The learned potential PET-MAD, first guess at the structure, which DFT may not use (18 atoms): 10 s on 4 vCPUs (Intel Xeon).", "r²SCAN single point, 4 runs (18 atoms): from 16 s (3×3×3 k-mesh, spin-polarised) to 30 s (4×4×4 k-mesh, spin-polarised, light settings) on 4 vCPUs (Intel Xeon), summing to 89 s.", "r²SCAN single point, 8 runs: from 13 s (18 atoms, 4×4×4 k-mesh, spin-polarised, light settings) to 52 s (36 atoms, 32 k-points, spin-polarised, light settings) on 16 vCPUs (Intel Xeon), summing to 3.6 min.", "r²SCAN relaxation, 2 runs (18 atoms, 5×5×5 k-mesh): 11 s (4 steps) and 26 s (spin-polarised, 7 steps) on 16 vCPUs (Intel Xeon).", "r²SCAN single point with band energies, 3 runs (18 atoms, 320 k-points, spin-polarised): from 21 s (bands at 15 k-points) to 37 s (bands at 101 k-points) on 16 vCPUs (Intel Xeon), summing to 86 s.", "Together these used 97 vCPU-minutes."]}}